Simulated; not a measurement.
{"formula": "SbP5O15", "space_group": "P2_1/m", "property": "effective masses", "method": {"name": "r²SCAN+rVV10 without spin–orbit coupling or phonons, as the bare bands' conductivity masses, averaged over each edge's carriers at 300 K", "program": "The DFT code and BoltzTraP2 26.3.1"}, "notes": ["The layers lie in the ab plane.", "A carrier's mass is the harmonic mean over directions.", "The distance to the next band is the least at one k-point, among the states within 0.1 eV of the edge.", "A density-of-states mass gives the effective density of states at 300 K, and can lie under the conductivity mass where a band isn't parabolic.", "Values are capped at 50 mₑ. A heavier mass is only rough, and the interpolation's noise can make it far too light.", "Coordinates of k are in the reciprocal axes of the conventional cell.", "The remaining notes are on the crystal's structure and ground state.", "The gap in r²SCAN+rVV10 is typically 20 to 30% too narrow, by our tests."], "caution": "Some of these results are doubtful; see the notes after them.", "values": {"electron_mass_mₑ": 0.89, "electron_masses_by_direction_mₑ": {"along a": 0.54, "along b": 0.69, "normal to the ab plane": 16}, "electron_mass_within_layers_mₑ": 0.6, "electron_density_of_states_mass_mₑ": 1.4, "effective_density_of_conduction_states_at_300_K_per_cm3": 4.1e+19, "conduction_bottom_at": "Γ", "distance_to_the_next_conduction_band_eV": 0.37, "hole_mass_mₑ": "over 50", "hole_masses_by_direction_mₑ": {"along a": 29, "along b": "over 50", "normal to the ab plane": "over 50"}, "hole_mass_within_layers_mₑ": "over 50", "hole_density_of_states_mass_mₑ": 24, "effective_density_of_valence_states_at_300_K_per_cm3": 2.9e+21, "valence_top_at": "zone-boundary point k = (0.5, 0, 0)", "distance_to_the_next_valence_band_eV": 0.0}, "structure": {"cell": {"a": 5.253, "b": 13.673, "c": 7.707, "beta": 102.21}, "sites": [["Sb", "2a", 0, 0, 0], ["P", "2e", -0.1876, 0.25, 0.5719], ["P", "4f", 0.1755, 0.582, 0.6611], ["P", "4f", 0.4906, 0.6416, 1.0107], ["O", "2e", -0.0494, 0.25, 0.7579], ["O", "2e", 0.4975, 0.25, 0.9217], ["O", "2e", 0.5297, 0.25, 0.5059], ["O", "4f", -0.0407, 0.5634, 0.7729], ["O", "4f", -0.0543, 0.1614, 0.4703], ["O", "4f", 0.2368, 0.101, -0.0608], ["O", "4f", 0.2974, 0.4962, 0.6049], ["O", "4f", 0.3038, 0.5848, 0.0991], ["O", "4f", 0.3925, 0.6461, 0.8085]], "relaxed_in": "r²SCAN+rVV10", "starting_structure": "a calculated one from the Materials Project"}, "ground_state": {"method": "r²SCAN+rVV10", "program": "dft", "energy_above_hull_meV_per_atom": 96, "magnetic_order": "none"}, "notes_on_the_results": {"notes": ["Holes, whose edge lies at the zone-boundary point k = (0.5, 0, 0): 28.6 mₑ along a, 210 along b and 730 normal to the ab plane, with a harmonic mean of 73. Within the layers the mass runs from 28.6 mₑ along a to 210 along b, with a harmonic mean of 50, or 36.4 with the heavier counted as 50. Their density-of-states mass, with all bands and valleys, is 23.6 mₑ. At the edge's own wavevector, the next band lies 0.02 eV lower. Among the states within 0.1 eV of the edge, that vertical distance falls to zero.", "The gap of these bands, 1.61 eV, is well under HSE06's with spin–orbit coupling, 2.72, so their edges may be other states than the real ones, or have other shapes.", "The remaining notes are on the crystal's structure and ground state.", "The crystal's relaxation moved far from the starting structure."], "on_the_method": {"known_error": "We have no test on bands as narrow as its holes', whose masses depend strongly on the functional, and whose real carriers often hop as small polarons."}}, "run_times": {"this_property": ["r²SCAN+rVV10 single point with band energies, 7 runs (42 atoms, 24 k-points): from 9 s (bands at 1 k-point) to 92 s (bands at 320 k-points) on 16 vCPUs (AMD EPYC), summing to 5.4 min.", "BoltzTraP2, band interpolation and Boltzmann transport (42 atoms, 6 bands, 418 irreducible k-points): 10 s on 4 vCPUs (Intel Xeon).", "Together these used 87 vCPU-minutes."]}}